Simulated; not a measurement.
{"formula": "ScTeBr", "space_group": "Pmmn", "property": "orbital make-up of the electronic states", "method": {"name": "r²SCAN+rVV10, with Löwdin's projections of the states", "program": "our DFT code", "known_error": "In our tests on 61 crystals, our DFT code and VASP agreed within 0.05 eV on a centre and 1 point on a share nine times in ten, but another choice of orbitals often changes a share by 10 to 60% of itself, and typically moves a centre by 0.1 eV, or by 0.3 for an early metal's d and 0.7 for a metal's p."}, "notes": ["Our DFT code projects the states on free atoms' orbitals, made orthogonal by Löwdin's method, and our own script averages over energy, so counts and shares are approximate.", "A shell's centre is the mean energy of the middle 80% of its filled states, over all its element's atoms, and its marks are the means around their 10% and 90% points. Its count includes its share of the bonds, so a formally empty shell has one too.", "Energies are from the valence-band top, and states are counted down to −17 eV. A shell may have gaps between its marks, so its centre is a mean and needn't be a level. Weight in a distant band can pull a mark far out, and the centre too.", "The shares of the highest filled and the lowest empty state are means over any states that are degenerate with them. Those within 0.3 eV can differ, since a flatter band nearby can outweigh that state.", "The rest of the states lies in shells that aren't named, such as most elements' outer s, or in no orbital, as between the atoms. Most metals' empty p shells aren't projected on, so their neighbours' counts and shares take in part of that weight.", "The d shell of Sc is wide enough to take in part of the neighbours' states, so its weight in the filled states can be too high.", "These states are calculated without spin–orbit coupling, which would split Br 4p and Te 5p."], "caution": "The crystal's structure or ground state is in some doubt; see the notes after the results.", "values": {"filled_shells": {"Sc 3d": {"electrons_per_atom": 1.6, "centre_eV": null, "lower_mark_eV": null, "upper_mark_eV": -1.3}, "Te 5s": {"electrons_per_atom": 1.8, "centre_eV": -10.9, "lower_mark_eV": -11.4, "upper_mark_eV": -9.8}, "Te 5p": {"electrons_per_atom": 4.6, "centre_eV": -2.41, "lower_mark_eV": -4.3, "upper_mark_eV": -1.1}, "Br 4p": {"electrons_per_atom": 5.4, "centre_eV": -3.67, "lower_mark_eV": -4.6, "upper_mark_eV": -2.3}}, "shares_within_0.3_eV_of_the_valence_band_top_percent": {"Te 5p": 70, "Sc 3d": 20, "Br 4p": 9, "the rest": 1}, "shares_within_0.3_eV_of_the_conduction_band_bottom_percent": {"Sc 3d": 87, "Te 5p": 5, "Br 4p": 4, "the rest": 5}, "shares_of_the_highest_filled_state_percent": {"Te 5p": 72, "Sc 3d": 17, "Br 4p": 10, "the rest": 1}, "shares_of_the_lowest_empty_state_percent": {"Sc 3d": 86, "Te 5p": 7, "Br 4p": 3, "the rest": 5}}, "structure": {"origin_choice": 2, "cell": {"a": 3.949, "b": 5.808, "c": 7.923}, "sites": [["Sc", "2a", 0.25, 0.25, 0.1427], ["Te", "2b", 0.25, 0.75, 0.1273], ["Br", "2b", 0.25, 0.75, 0.631]], "relaxed_in": "r²SCAN+rVV10", "starting_structure": "a calculated one, made by putting other elements into a structure from the Materials Project or the Crystallography Open Database and relaxing it with the learned potential PET-OMat"}, "ground_state": {"method": "r²SCAN+rVV10", "program": "our DFT code", "energy_above_hull_meV_per_atom": 23, "magnetic_order": "none"}, "notes_on_the_results": {"notes": ["Part of Sc 3d lies far down, among the s bands, which pull its lower mark down to −7.7 eV, and can pull its centre too, which comes out at −2.95 eV, so neither is given as a value.", "The remaining notes are on the crystal's structure and ground state.", "At its size, the gap in r²SCAN+rVV10 is typically 20 to 40% too narrow, by our tests, and can be under half the real one."]}, "run_times": {"this_property": ["Our DFT code, r²SCAN+rVV10 single point with density of states (6 atoms, 160 k-points, 980-point k-mesh for the density of states): 15 s on 16 vCPUs (Intel Xeon)."]}}